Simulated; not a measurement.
{"formula": "GaGeTe", "space_group": "R-3m", "property": "doping limits", "method": {"name": "r²SCAN+rVV10 supercells of the charged native defects, at one k-point, corrected for their size, and set against HSE06's band edges", "program": "VASP 6.6.1, with our DFT code for the band edges and the permittivity, and pydefect 0.10.1 for the correction", "known_error": "Where two crystals' limits differed by 0.75 eV or more, the one with the lower value had reached the higher measured carrier density in 26 of 26 p-type pairs, mostly against three oxides, and 36 of 47 n-type ones, and in wide gaps the limits can be too hopeful by 0.7 eV or more."}, "notes": ["A limit is the Fermi level at which the first of these native defects costs nothing, and says nothing of whether a dopant dissolves or is shallow.", "The remaining notes are on the crystal's structure and ground state.", "Without spin–orbit coupling, a narrow gap in r²SCAN+rVV10 of a compound of Sb, Te, Hg or Tl can be too wide as well as too narrow."], "structure": {"cell": {"a": 4.05, "c": 35.078}, "sites": [["Ga", "6c", 0, 0, 0.2472], ["Ge", "6c", 0, 0, 0.178], ["Te", "6c", 0, 0, 0.3835]], "relaxed_in": "r²SCAN+rVV10", "starting_structure": "a calculated one from the Materials Project"}, "values": {"host_band_gap_eV": 0.9, "p_type_limit_above_valence_band_eV": -0.93, "n_type_limit_below_conduction_band_eV": 0.03, "growth_for_these_limits": "the best for each doping"}, "ground_state": {"method": "r²SCAN+rVV10", "program": "our DFT code", "energy_above_hull_meV_per_atom": 0, "magnetic_order": "none"}, "notes_on_the_results": {"notes": ["The limits are from vacancies of Ga, Ge and Te; interstitial Ga, Ge and Te; the antisites Ga on Ge, Ga on Te, Ge on Ga, Ge on Te, Te on Ga and Te on Ge. Net charges are in brackets, with any spin. The elements' usual charges are no guide here, so each is taken with its electrons paired at growing charges of both signs, up to one that is too great for it, and beyond 4 only as far as its ions' full charges lead. Unpaired electrons are tried where one of those states has a level for them. A listed state needn't be the defect's stable one anywhere in the gap, and at a high charge may include carriers that the host traps beside it. A defect that rebuilds its bonds in a way that wasn't calculated may cost less, which would make a limit too hopeful. The supercell has 48 atoms, and its images lie 10.7 Å apart. There, at one mean-value k-point, away from Γ, VASP relaxed 156 defect structures with PBEsol, and then, with r²SCAN+rVV10, each defect's best at each charge that it held. A relaxation stops, often at its first step in the second functional, once it is predicted to gain under 4 meV more in the first or 8 meV in the second, and that gain is counted. One that runs out of steps may have up to 50 meV left. The size correction (after Kumagai and Oba) uses a static permittivity of 8.3 to 12.7 by axis, from our DFT code's perturbation theory with r²SCAN. That functional gives this crystal a direct gap of only 0.55 eV, so the permittivity is a rough one, from a coarse k-mesh that avoids the points of high symmetry.", "Aligned by the mean electrostatic potential, HSE06's valence-band top lies 0.15 eV below r²SCAN+rVV10's, and its conduction-band bottom 0.20 eV above r²SCAN+rVV10's, whose gap is 0.54 eV with the supercell's settings. These values leave out spin–orbit coupling, which narrows the ground state's gap by 0.07 eV. The chemical potentials are bounded by the crystal's competing phases, calculated in our DFT code with r²SCAN+rVV10 at 0 K. Any lower form of its own formula is ignored.", "p-type limit: −0.93 eV, counted from the valence-band top into the gap, and so inside the band. Only with the Fermi level there would Te on Ge (2+) cost nothing. This is in the growth that favours p-type doping most, with chemical potentials, counted from the elements at 0 K, of −0.06 eV for Ga, 0.00 eV for Ge and −0.78 eV for Te, in equilibrium with elemental Ge and solid Ga₂GeTe from Alexandria. The limit depends on how stable solid Ga₂GeTe really is, for which only a predicted structure was used.", "In that growth, with the Fermi level at the valence-band top, the formation energies, in the order in which the donors would pin it, are 1.87 eV for Te on Ge (2+), 1.06 eV for Ge on Ga (+), 1.06 eV for interstitial Ga (+), 2.13 eV for interstitial Ge (2+), 1.14 eV for Ga on Ge (+), 2.73 eV for the Te vacancy (2+), 4.42 eV for interstitial Ga (3+), 6.82 eV for interstitial Te (4+), 5.38 eV for interstitial Te (3+, spin 1/2), 2.14 eV for Ga on Te (+), 2.20 eV for interstitial Ge (+, spin 1/2), 4.51 eV for interstitial Te (2+), 2.42 eV for Te on Ge (+, spin 1/2), 3.69 eV for Te on Ga (+) and 3.91 eV for interstitial Te (+, spin 3/2). Where a defect costs more at a greater charge, by these energies it never takes that charge with the Fermi level in the gap. Te on Ge (2+) has 1 Ga at 2.71 Å and 3 Ge at 2.73 Å, where Ge had 1 Ga at 2.43 Å and 3 Ge at 2.47 Å.", "n-type limit: 0.03 eV, counted from the conduction-band bottom into the gap. With the Fermi level there, Ga on Ge (−) costs nothing. By HSE06's edges that is too near the edge to tell whether n-type doping is hindered. This is in the growth that favours n-type doping most, with chemical potentials, counted from the elements at 0 K, of −0.60 eV for Ga, 0.00 eV for Ge and −0.24 eV for Te, in equilibrium with elemental Ge and solid Ga₇Te₁₀ from the Materials Project.", "In that growth, with the Fermi level at the conduction-band bottom, the formation energies, in the order in which the acceptors would pin it, are −0.03 eV for Ga on Ge (−), 0.07 eV for the Ga vacancy (3−), 0.23 eV for the Ge vacancy (2−), 0.30 eV for the Ga vacancy (2−, spin 1/2), 0.57 eV for Ge on Te (2−), 1.06 eV for the Ge vacancy (3−, spin 1/2), 1.42 eV for the Ge vacancy (4−), 1.47 eV for Te on Ga (3−), 0.55 eV for the Ga vacancy (−), 1.82 eV for Ge on Ga (3−), 2.73 eV for the Te vacancy (4−), 2.11 eV for the Te vacancy (3−, spin 1/2), 2.14 eV for Ga on Te (3−), 2.90 eV for Ge on Ga (4−, spin 1/2), 1.49 eV for Te on Ga (2−, spin 1/2), 1.53 eV for Ge on Ga (2−, spin 1/2), 3.89 eV for Ge on Ga (5−), 2.34 eV for Ga on Ge (3−), 3.18 eV for Te on Ge (4−), 0.80 eV for Ge on Ga (−), 1.64 eV for the Te vacancy (2−), 2.79 eV for Te on Ge (3−, spin 1/2), 1.93 eV for Ga on Te (2−, spin 1/2), 0.99 eV for Ge on Te (−, spin 1/2), 2.08 eV for interstitial Ge (2−), 4.70 eV for interstitial Ge (4−), 2.40 eV for Te on Ge (2−), 4.83 eV for interstitial Te (4−), 3.79 eV for interstitial Te (3−, spin 1/2), 3.89 eV for interstitial Ge (3−, spin 1/2), 2.60 eV for interstitial Te (2−), 4.25 eV for interstitial Ga (3−), 1.60 eV for Te on Ga (−), 3.50 eV for interstitial Ga (2−, spin 1/2), 1.76 eV for Ga on Te (−), 1.99 eV for the Te vacancy (−, spin 1/2), 2.23 eV for interstitial Ge (−, spin 1/2), 2.50 eV for Te on Ge (−, spin 1/2), 2.77 eV for interstitial Te (−, spin 1/2) and 2.86 eV for interstitial Ga (−). Where a defect costs more at a greater charge, by these energies it never takes that charge with the Fermi level in the gap. For Ge on Ga (7−) there is only a rough estimate from PBEsol, by which it would pin the Fermi level later. Ga on Ge (−) has 1 Ga at 2.41 Å and 3 Ge at 2.44 Å, where Ge had 1 Ga at 2.43 Å and 3 Ge at 2.47 Å.", "The Ga vacancy (+), the Ge vacancy (2+), the Ge vacancy (+), the Te vacancy (4+), the Te vacancy (+), the Te vacancy (3+), interstitial Ga (2+), interstitial Ge (4+), interstitial Ge (3+), Ga on Ge (3+), Ga on Ge (2+), Ga on Te (3+), Ga on Te (2+), Ge on Ga (3+), Ge on Ga (2+), Ge on Te (2+), Ge on Te (+), Te on Ga (3+), Te on Ga (2+), Te on Ge (4+), Te on Ge (3+) and the Ge vacancy (−) are left out, since each doesn't hold that charge here, and takes electrons from the valence band or from distant atoms. Ga on Ge (2−), Ge on Te (4−), Ge on Te (3−), Te on Ga (5−) and Te on Ga (4−) are left out, since each doesn't hold that charge here, and gives electrons to the conduction band or to distant atoms. Whether a defect holds a charge was tested only in PBEsol or r²SCAN, so a state that is left out might be held with the Fermi level between r²SCAN's band edge and HSE06's. Both limits lie beyond r²SCAN's own band edges, so such a state could pin the Fermi level sooner. A hole or an electron in a wide orbital that is made of a band's own states is taken to move with that band's edge from r²SCAN to HSE06. The formation energies above include that change, which is 0.30 eV for interstitial Te (2+), 0.90 eV for interstitial Te (4+), 0.45 eV for interstitial Te (3+, spin 1/2), 0.30 eV for Ga on Ge (+), 0.20 eV for Te on Ge (+, spin 1/2), 0.20 eV for the Ge vacancy (3−, spin 1/2), 0.41 eV for interstitial Ga (−), 0.82 eV for interstitial Ga (3−), 0.61 eV for interstitial Ga (2−, spin 1/2), 0.82 eV for interstitial Ge (4−), 0.61 eV for interstitial Ge (3−, spin 1/2), 0.41 eV for interstitial Te (4−), 0.20 eV for interstitial Te (3−, spin 1/2), 0.41 eV for Ge on Ga (5−), 0.20 eV for Ge on Ga (2−, spin 1/2), 0.20 eV for Ge on Ga (4−, spin 1/2) and 0.20 eV for Te on Ge (−, spin 1/2). Far inside a band, a charge state that wasn't calculated can form first. So may one that the defect doesn't hold at the band's edge. Such a limit can therefore be too hopeful, by up to about 1 eV."]}, "run_times": {"this_property": ["Our DFT code, r²SCAN single point, 2 runs (6 atoms): 6 s (64 k-points) and 7 s (338 k-points) on 4 vCPUs (AMD EPYC).", "Our DFT code, r²SCAN single point with band energies, 3 runs (6 atoms): from 7 s (98 k-points, bands at 4 k-points) to 13 s (169 k-points, bands at 88 k-points) on 4 vCPUs (AMD EPYC), summing to 29 s.", "Our DFT code, HSE06 single point with band energies (6 atoms, 100 k-points, bands at 2 k-points): 15 min on 16 vCPUs (AMD EPYC).", "Our DFT code, r²SCAN DFPT permittivity and Born charges with their ground state (6 atoms, 64 k-points): 5.6 min on 4 vCPUs (AMD EPYC).", "Our DFT code, r²SCAN DFPT Γ-point phonons with their ground state (6 atoms, 64 k-points): 9.0 min on 4 vCPUs (AMD EPYC).", "pydefect, finite-size charge corrections, 213 runs: 1 to 3 s each on 4 vCPUs, summing to 7.5 min.", "Its runs, timed or not, include those on the perfect crystal, and any on an element, but not those behind its hull of competing phases."]}}